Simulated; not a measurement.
{"formula": "C6H4O2NI", "space_group": "P2_1", "property": "relaxed structure and formation energy", "method": {"name": "r²SCAN+rVV10", "program": "dft", "known_error": "On molecular and organic crystals with hydrogen in our tests, none with a Hubbard U, it put 14 formation energies 0.1 eV per atom below their measured enthalpies, and made volumes 5% too small, on average. Its competing phases and elements may have used any of our builds. Put on one zero, their energies agreed within 0.13 meV per atom in nine of ten, but about one magnetic run in fifty ended in another state."}, "notes": ["The values with spin–orbit coupling rest on a further run, with no atom moved. All the others leave it out.", "The hull is built from a list of measured and predicted phases of these elements, in the same method. Most of those were relaxed by a learned potential and then loosely by DFT, which in a few left the potential's cell as it was.", "The formation energy leaves out zero-point energy, which matters with so much hydrogen.", "The cohesive energy is relative to free atoms, and not to free molecules.", "An organic compound can lie far above the hull and still keep, since its bonds change only over high barriers.", "A label such as C1 counts that element's sites, in the structure's order.", "The formation energy is relative to graphite, H₂ molecules, O₂ molecules, N₂ molecules and solid I₂.", "In a crystal of molecules, the gap in r²SCAN+rVV10 was typically 35 to 45% narrower than by G₀W₀ in our tests.", "With spin–orbit coupling a gap in r²SCAN+rVV10 is usually too narrow, so it needn't be nearer the real one than the gap without."], "values": {"formation_energy_eV_per_atom": -0.01, "energy_above_hull_meV_per_atom": 500, "cohesive_energy_eV_per_atom": 4.84, "band_gap_eV": 2.34, "gap_is_direct": true, "least_direct_gap_eV": 2.34, "density_g_per_cm3": 2.4, "volume_Å3_per_atom": 12.32, "magnetic_order": "none", "formation_energy_with_spin_orbit_eV_per_atom": -0.009, "band_gap_with_spin_orbit_eV": 2.2, "least_direct_gap_with_spin_orbit_eV": 2.21, "dimensions_of_bonding": 0, "is_polar": true, "nearest_neighbours_Å": {"C–H": 1.08, "O–N": 1.22, "C–C": 1.38, "C–I": 2.1}, "neighbours": {"C1": "2 C at 1.38 and 1.39 Å (121° apart) and 1 I at 2.10 Å", "C2, C4, C5 and C6": "1 H at 1.08 Å and 2 C at 1.38 to 1.39 Å (C–C–C 118 to 121°)", "C3": "2 C at 1.39 Å and 1 N at 1.46 Å", "H1, H2, H3 and H4": "1 C at 1.08 Å", "O1 and O2": "1 N at 1.22 to 1.23 Å", "N": "2 O at 1.22 and 1.23 Å (124° apart) and 1 C at 1.46 Å", "I": "1 C at 2.10 Å"}, "lowest_mixture_of_other_formulas": [{"formula": "NH4I", "space_group": "P4/nmm", "share_of_atoms": 0.429, "formation_energy_eV_per_atom": -0.499, "structure_is_from": "the Materials Project"}, {"formula": "C", "share_of_atoms": 0.357}, {"formula": "CO2", "space_group": "Pa-3", "share_of_atoms": 0.214, "formation_energy_eV_per_atom": -1.384, "structure_is_from": "the Materials Project"}], "energy_above_that_mixture_meV_per_atom": 500}, "measured": ["Measured at 213 K: a = 5.977 Å, b = 5.224 Å, c = 11.972 Å and β = 104.38° (Merz, Acta Crystallographica C, 2003; COD 2013125). The relaxed volume is 4.7% smaller. In the measured cell, the relaxed fractional coordinates put every atom but H within 0.13 Å of its measured place, and every H within 0.23 Å. A measured place of H is often rough, above all where it was found with X-rays, which hardly see H and put it too near the atom that it is bonded to.", "Measured: volume 12.93 Å³/atom (213 K, diffraction)."], "structure": {"cell": {"a": 5.912, "b": 5.145, "c": 11.749, "beta": 105.06}, "sites": [["C", "2a", 0.0003, 0, 0.3106], ["C", "2a", 0.0768, 0.7926, 0.2553], ["C", "2a", 0.0859, 0.1694, 0.8352], ["C", "2a", 0.232, 0.5823, 0.7231], ["C", "2a", 0.319, 0.2451, 0.8715], ["C", "2a", 0.3903, 0.4537, 0.8144], ["H", "2a", 0.2563, 0.7263, 0.2796], ["H", "2a", 0.2897, 0.7454, 0.6795], ["H", "2a", 0.4404, 0.1448, 0.9426], ["H", "2a", 0.4303, 0.0207, 0.1574], ["O", "2a", 0.1481, 0.84, 0.9729], ["O", "2a", 0.2033, 0.3932, 0.1379], ["N", "2a", 0.0045, 0.9525, 0.8943], ["I", "2a", 0.2451, 0.1964, 0.4443]], "relaxed_in": "r²SCAN+rVV10", "before_relaxation": {"source": "a measured one from the Crystallography Open Database", "space_group": "P2_1", "cell": {"a": 5.977, "b": 5.224, "c": 11.972, "beta": 104.38}, "sites": [["C", "2a", 0.0042, 0, 0.3121], ["C", "2a", 0.0752, 0.8009, 0.2557], ["C", "2a", 0.0878, 0.1876, 0.8332], ["C", "2a", 0.223, 0.5904, 0.7194], ["C", "2a", 0.3153, 0.2675, 0.8685], ["C", "2a", 0.3808, 0.4715, 0.8091], ["H", "2a", 0.2289, 0.7431, 0.2763], ["H", "2a", 0.2681, 0.7297, 0.6804], ["H", "2a", 0.4208, 0.1876, 0.93], ["H", "2a", 0.4656, 0.0298, 0.1699], ["O", "2a", 0.1537, 0.8686, 0.9727], ["O", "2a", 0.1934, 0.4095, 0.1366], ["N", "2a", 0.0096, 0.9739, 0.8933], ["I", "2a", 0.2441, 0.1859, 0.4447]]}}, "notes_on_the_results": {"notes": ["DFT reaches this structure both by itself and after a learned potential has taken the relaxation's first steps. No distortion of lower symmetry was looked for, except any that an order of spins or orbitals brings, so the crystal may be unstable against one.", "The strongest bonds, judged by their lengths, form separate C₆H₄O₂NI groups, and the shortest contact between those is H–O at 2.32 Å. Between atoms other than H it is O–N at 2.82 Å.", "Another structure of this formula, a measured one (COD 4317752) in space group P2_1/c, made of separate C₆H₄O₂NI molecules whose atoms are bonded differently, lies 231 meV per atom below the crystal. That structure has a formation energy of −0.241 eV per atom and 12.7 Å³ per atom, and is listed with 56 atoms in its primitive cell. On its own mesh of k-points, that structure's gap is 2.8 eV in r²SCAN+rVV10.", "No moments survive from a start with parallel spins.", "The band gap is direct, at a point near k = (0.5, 0.46, −0.04). Here k is in the reciprocal axes of the conventional cell."]}, "run_times": {"relaxation_and_ground_state": ["The learned potential PET-MAD, first guess at the structure, which DFT may not use (28 atoms): 20 s on 4 vCPUs (AMD EPYC).", "r²SCAN+rVV10 single point, 2 runs (28 atoms, spin-polarised): 11 s (24 k-points) and 15 s (32 k-points) on 16 vCPUs (AMD EPYC).", "r²SCAN+rVV10 single point (28 atoms, 24 k-points): 15 s on 4 vCPUs (Intel Xeon).", "r²SCAN+rVV10 relaxation, 5 runs (28 atoms): from 8 s (32 k-points, 2 steps) to 50 s (24 k-points, 9 steps) on 16 vCPUs, summing to 1.8 min.", "r²SCAN+rVV10 single point with band energies, 3 runs (28 atoms, 32 k-points): from 7 s (bands at 32 k-points) to 16 s (bands at 74 k-points) on 16 vCPUs (AMD EPYC), summing to 35 s.", "r²SCAN+rVV10+SOC single point with band energies, 2 runs (28 atoms, 24 k-points): 16 s (with a search for the band edges over many further k-points) and 22 s (bands at 15 k-points) on 16 vCPUs (AMD EPYC).", "Together these used 58 vCPU-minutes."]}}